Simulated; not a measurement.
{"formula": "Cu2BeSiS4", "space_group": "I-42m", "property": "electric field gradients and quadrupole couplings", "method": {"name": "r²SCAN", "program": "dft", "known_error": "In our tests on 74 crystals, 83 quadrupole couplings of various elements lay typically 10% from the measured ones, and within 25% four times in five, though small ones can be far off."}, "notes": ["The gradients are for atoms at rest. Vzz is the tensor's principal value of largest size. A coupling is the size of eQVzz/h, for the isotope's tabulated quadrupole moment Q (Stone, IAEA, INDC(NDS)-0833, 2021).", "The remaining notes are on the crystal's structure and ground state.", "r²SCAN puts Cu's and Ag's filled d levels too high, so such a compound's gap is typically 0.6 to 1.1 eV too narrow, and can close."], "caution": "The crystal's structure or ground state is in some doubt; see the notes after the results.", "structure": {"cell": {"a": 5.006, "c": 10.598}, "sites": [["Cu", "4d", 0, 0.5, 0.25], ["Be", "2a", 0, 0, 0], ["Si", "2b", 0, 0, 0.5], ["S", "8i", 0.2493, 0.2493, 0.1158]], "relaxed_in": "r²SCAN", "starting_structure": "a calculated one, made by putting other elements into a structure from the Materials Project or the Crystallography Open Database and relaxing it with the learned potential PET-OMat"}, "values": {"sites": {"Cu": {"Vzz_1e21_V_per_m2": -2.98, "asymmetry": 0.0, "Vzz_axis": "along c", "isotope": "63Cu", "quadrupole_coupling_size_MHz": 15.9, "highest_NQR_line_MHz": 7.93}, "Be": {"Vzz_1e21_V_per_m2": 0.147, "asymmetry": 0.0, "isotope": "9Be", "quadrupole_coupling_size_MHz": 0.189, "highest_NQR_line_MHz": 0.094}, "Si": {"Vzz_1e21_V_per_m2": 0.93, "asymmetry": 0.0}, "S": {"Vzz_1e21_V_per_m2": 10.8, "asymmetry": 0.54, "isotope": "33S", "quadrupole_coupling_size_MHz": 18.1, "highest_NQR_line_MHz": 9.46}}}, "ground_state": {"method": "r²SCAN", "program": "dft", "energy_above_hull_meV_per_atom": 35, "magnetic_order": "none"}, "notes_on_the_results": {"notes": ["By Löwdin's projections, Cu's d orbitals hold 9.81 electrons, and dxy + dx²−y² − (dxz + dyz)/2 − dz² is 0.00, with z along the axis of Vzz. These counts move charge from anions to cations, so they compare only between sites with like neighbours, and to about 0.03 electron. A positive imbalance makes Vzz more positive, but uneven p orbitals, which aren't counted, often outweigh it.", "The remaining notes are on the crystal's structure and ground state.", "The crystal lies 35 meV per atom above another structure of this formula, one from our own calculations in space group I-4."]}, "run_times": {"this_property": ["r²SCAN single point with electric field gradients (8 atoms, 288 k-points): 7 s on 4 vCPUs (Intel Xeon).", "r²SCAN single point (8 atoms, 288 k-points): 10 s on 4 vCPUs (Intel Xeon).", "Together these used 68 vCPU-seconds."]}}